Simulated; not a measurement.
{"formula": "MgHf2Zn3", "space_group": "P4/mmm", "property": "plasma frequency and Fermi velocity", "method": {"name": "r²SCAN", "program": "The DFT code and BoltzTraP2 26.3.1", "known_error": "In our tests on 28 metals, its plasma frequencies missed the measured ones by 13% in the median and were mostly too high, most of all in the magnets Fe and FeSn, at 1.7 and 2.6 times the measured."}, "notes": ["BoltzTraP2 interpolated the bands from 462 irreducible k-points. The sums over the Fermi surface are at 300 K, without spin–orbit coupling. The plasma frequency is Drude's, unscreened. All electrons are taken to have one mean free path λ, which isn't calculated. Correlations that make electrons heavier are left out."], "values": {"plasma_frequency_eV": 4.59, "rms_fermi_velocity_1e5_m_per_s": 4.62, "resistivity_times_mean_free_path_1e-16_ohm_m2": 11.9, "lowest_plasma_frequency_eV": 3.86, "highest_plasma_frequency_eV": 4.91, "resistivity_times_mean_free_path_along_best_axis_1e-16_ohm_m2": 10.4, "resistivity_times_mean_free_path_along_worst_axis_1e-16_ohm_m2": 17.0}, "structure": {"cell": {"a": 3.06, "c": 11.201}, "sites": [["Mg", "1a", 0, 0, 0], ["Hf", "2g", 0, 0, 0.3301], ["Zn", "1d", 0.5, 0.5, 0.5], ["Zn", "2h", 0.5, 0.5, 0.161]], "relaxed_in": "r²SCAN", "starting_structure": "a calculated one from the Alexandria database"}, "ground_state": {"method": "r²SCAN", "program": "dft", "energy_above_hull_meV_per_atom": 57, "magnetic_order": "none"}, "notes_on_the_results": {"notes": ["The plasma frequency is 4.91 eV in the ab plane and 3.86 along c, with a root mean square of 4.59. On their own k-mesh, these sums have 0.66 states per eV and atom at the Fermi level.", "The resistivity times λ is 10.4 × 10⁻¹⁶ Ω m² in the ab plane and 17.0 along c, with a harmonic mean of 11.9."]}, "run_times": {"this_property": ["r²SCAN single point with band energies, 4 runs (6 atoms, 486 k-points): from 12 s (bands at 84 k-points) to 31 s (bands at 320 k-points) on 4 vCPUs (AMD EPYC), summing to 85 s.", "r²SCAN single point with band energies (6 atoms, 486 k-points, bands at 462 k-points): 10 s on 16 vCPUs (AMD EPYC).", "BoltzTraP2, band interpolation and Boltzmann transport, 3 runs (6 atoms, 5 bands): from 8 s (84 irreducible k-points) to 10 s (462 irreducible k-points) on 4 vCPUs (Intel Xeon), summing to 26 s.", "Together these used 10 vCPU-minutes."]}}